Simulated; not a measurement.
{"formula": "CeMn2SnO6", "space_group": "R3", "property": "refractive index and optical absorption", "method": {"name": "r²SCAN+U by independent particles, moved to HSE06's gap, without excitons, local fields, phonons or spin–orbit coupling", "program": "dft", "known_error": "We have no test on magnets, and in our tests on 54 other crystals with direct gaps over 1.2 eV, it missed the refractive index measured below the gap by 3% on average."}, "notes": ["Spin–orbit coupling, which is left out, narrows the band gap by an estimated 0.09 eV, and may move the onsets by as much.", "The onsets share the error of HSE06's gap. In our tests on eight chalcogenides of divalent manganese, HSE06 missed the measured gap by 0.3 eV on average, and was about 1 eV too narrow in the one oxide.", "Coordinates of k are in the reciprocal axes of the conventional cell.", "The remaining notes are on the crystal's structure and ground state.", "In our tests on oxides of divalent Mn or Ni, the gap in r²SCAN with a U was mostly too narrow, by up to 1.8 eV.", "r²SCAN+U can choose the wrong magnetic order, or give one to a crystal that really has none."], "caution": "Some of these results are doubtful; see the notes after them.", "structure": {"cell": {"a": 5.501, "c": 14.687}, "sites": [["Ce", "3a", 0, 0, 0], ["Mn", "3a", 0, 0, 0.2157], ["Mn", "3a", 0, 0, 0.7224], ["Sn", "3a", 0, 0, 0.5074], ["O", "9b", 0.0103, 0.3643, 0.7742], ["O", "9b", 0.0473, 0.6725, 0.2684]], "relaxed_in": "r²SCAN+U (U = 1 eV on Ce and 1.7 eV on Mn)", "starting_structure": "a calculated one from the Alexandria database"}, "values": {"refractive_index_at_long_wavelengths": 2.13, "electronic_permittivity": 4.55, "refractive_index_at_589_nm": 2.29, "refractive_index_at_589_nm_by_polarisation": {"across c": 2.31, "along c": 2.24}, "birefringence_at_long_wavelengths": 0.056, "birefringence_at_589_nm": 0.075, "abbe_number": null, "onset_of_direct_absorption_at_1_per_μm_eV": 2.62, "onset_above_band_gap_eV": 0.15, "onset_of_direct_absorption_at_10_per_μm_eV": 2.7, "direct_absorption_at_589_nm_per_μm": 0, "efficiency_of_an_ideal_solar_cell_0.5_μm_thick_by_direct_absorption_percent": 10.3}, "ground_state": {"method": "r²SCAN+U", "program": "dft", "energy_above_hull_meV_per_atom": 78, "magnetic_order": "ferrimagnetic"}, "notes_on_the_results": {"notes": ["Every transition is moved up by 1.26 eV, which makes the least direct gap 2.48 eV, as in HSE06. That is also its band gap, to within 0.02 eV.", "The transition across r²SCAN+U's least direct gap, at the zone-boundary point k = (0.5, 0, 0.5), is forbidden or nearly so: its Kane energy 2|p|²/m is under 0.01 eV. No transition at that point up to 3.0 eV higher has a mean Kane energy of 1 eV.", "The polarisations' onsets lie close together: their spread, from where one reaches 1 per μm to where all do, is 0.05 eV.", "Up to 9 eV, the mean ε₂, smoothed by 0.1 eV, has 5 peaks, of which the lowest in energy and the most prominent are 3.3 at 3.1 eV, 2.1 at 4.4 eV, 2.6 at 5.7 eV and 4.0 at 8.3 eV.", "The mean index rises by 0.2925 from 656 to 486 nm, for an Abbe number of 4.4, which doesn't count, since the crystal absorbs at or near those wavelengths.", "Sunlight (AM1.5G) offers 6.6 mA/cm² above the band gap of 2.47 eV, of which a film 500 nm thick on a mirror, with no reflection at its front, absorbs 5.2. With only the radiative loss of a perfect absorber with that gap, a film's efficiency would be 10.3%. That is as uncertain as the absorption near the edge.", "The shift exceeds the gap that it corrects, so the strength of the absorption near the edge is uncertain. Where that absorption is strong, the index is uncertain too, even at long wavelengths. In a magnet one shift for all transitions is crude, and those within an ion's own shell, which colour many such crystals, are missing. r²SCAN+U misplaces the f levels of Ce, so the transitions from or to them are unreliable.", "The remaining notes are on the crystal's structure and ground state.", "Its opposed Mn moments are equal, as in an antiferromagnet, and it counts as ferrimagnetic only because no symmetry relates their sites."]}, "run_times": {"this_property": ["HSE06 single point (10 atoms, 4×4×4 k-mesh, spin-polarised): 44 s on 16 vCPUs (AMD EPYC).", "r²SCAN+U single point with independent-particle optics, 2 runs (10 atoms, 7×7×7 k-mesh, spin-polarised): 28 s (1 k-point for the optics, 36 empty bands) and 5.1 min (51 empty bands, k·p interpolation between the k-points) on 16 vCPUs (Intel Xeon).", "Together these used 1.7 vCPU-hours."]}}